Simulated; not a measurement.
{"formula": "KLiCeS3", "space_group": "P2_1/m", "property": "effective masses", "method": {"name": "r²SCAN+rVV10 without spin–orbit coupling or phonons, as the bare bands' conductivity masses, averaged over each edge's carriers at 300 K", "program": "The DFT code and BoltzTraP2 26.3.1"}, "notes": ["A carrier's mass is the harmonic mean over directions.", "The distance to the next band is the least at one k-point, among the states within 0.1 eV of the edge.", "A density-of-states mass gives the effective density of states at 300 K, and can lie under the conductivity mass where a band isn't parabolic.", "Values are capped at 50 mₑ. A heavier mass is only rough, and the interpolation's noise can make it far too light.", "Coordinates of k are in the reciprocal axes of the conventional cell.", "The remaining notes are on the crystal's structure and ground state.", "r²SCAN leaves the 4f electron of trivalent Ce at the Fermi level, which can make an insulator a metal. A partly filled 4f shell has several states in r²SCAN, and a calculation can end in one that is up to 0.1 eV per atom above the lowest.", "The gap in r²SCAN+rVV10 is typically 20 to 30% too narrow, by our tests."], "caution": "Some of these results are doubtful; see the notes after them.", "structure": {"cell": {"a": 8.592, "b": 4.12, "c": 8.917, "beta": 104.28}, "sites": [["K", "2e", 0.2003, 0.25, 0.2479], ["Li", "2e", 0.08, 0.25, 0.591], ["Ce", "2e", 0.6788, 0.25, 0.1609], ["S", "2e", 0.1246, 0.25, 0.868], ["S", "2e", 0.5398, 0.25, 0.8433], ["S", "2e", 0.7985, 0.25, 0.4626]], "relaxed_in": "r²SCAN+rVV10", "starting_structure": "a calculated one from the Alexandria database"}, "values": {"electron_mass_mₑ": "over 50", "electron_masses_by_direction_mₑ": {"along b": 27, "at 9° from [101]": "over 50", "at 7° from [10−1]": "over 50"}, "electron_density_of_states_mass_mₑ": 26, "effective_density_of_conduction_states_at_300_K_per_cm3": 3.4e+21, "conduction_bottom_at": "Γ", "distance_to_the_next_conduction_band_eV": 0.0, "hole_mass_mₑ": 6.5, "hole_masses_by_direction_mₑ": {"along b": 4.2, "at 2° from the normal to the bc plane": 6.6, "at 2° from c": 14}, "hole_density_of_states_mass_mₑ": 8.9, "effective_density_of_valence_states_at_300_K_per_cm3": 6.7e+20, "valence_top_at": "near k = (0.55, 0.09, −0.24)", "distance_to_the_next_valence_band_eV": 0.13}, "ground_state": {"method": "r²SCAN+rVV10", "program": "dft", "energy_above_hull_meV_per_atom": 40, "magnetic_order": "none"}, "notes_on_the_results": {"notes": ["The conduction band comes within 0.02 eV of its bottom at a point near k = (0.55, 0.09, −0.24) too.", "Electrons, whose edge lies at Γ: 27.1 mₑ along b, 870 at 9° from [101] and 4100 at 7° from [10−1], with a harmonic mean of 78. Their band comes within 0.02 eV of that edge at a point near k = (0.55, 0.09, −0.24), where the gap counts as direct. Their density-of-states mass, with all bands and valleys, is 26.3 mₑ. At the edge's own wavevector, the next band lies 0.05 eV higher. Among the states within 0.1 eV of the edge, that vertical distance falls to zero.", "HSE06 puts the conduction bottom at zone-boundary point k = (0, 0.5, 0.5), so the electrons' masses may differ from these.", "With spin–orbit coupling the conduction bottom is at a point near k = (0.25, 0.46, −0.25), so the electrons' masses may differ from these.", "The conduction band may be cerium's 4f, which r²SCAN misplaces.", "The remaining notes are on the crystal's structure and ground state.", "Its Ce comes out tetravalent, with no moment, which is doubtful in a compound without N, O, F or Cl: in our tests Ce was trivalent in all 30 such compounds that had a gap and a measured structure, though most of their formulas ask for that. So the real crystal, if it exists, may have moments on Ce, and then a narrower gap or none, whatever the method's usual error."], "on_the_method": {"known_error": "We have no test on bands as narrow as its electrons' and holes', whose masses depend strongly on the functional, and whose real carriers often hop as small polarons."}}, "run_times": {"this_property": ["r²SCAN+rVV10 single point with band energies, 4 runs (12 atoms, 36 k-points): from 8 s (bands at 279 k-points) to 23 s (bands at 320 k-points) on 16 vCPUs, summing to 59 s.", "r²SCAN+rVV10 single point with band energies, 2 runs (12 atoms, 36 k-points): 7 s (bands at 1 k-point) and 19 s (bands at 19 k-points) on 4 vCPUs.", "BoltzTraP2, band interpolation and Boltzmann transport (12 atoms, 17 bands, 312 irreducible k-points): 7 s on 4 vCPUs (Intel Xeon).", "Together these used 18 vCPU-minutes."]}}